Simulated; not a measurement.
{"formula": "Ti2PdBi", "space_group": "P-3m1", "property": "orbital make-up of the electronic states", "method": {"name": "r²SCAN+rVV10, with Löwdin's projections of the states", "program": "our DFT code", "known_error": "In our tests on 61 crystals, our DFT code and VASP agreed within 0.05 eV on a centre and 1 point on a share nine times in ten, but another choice of orbitals often changes a share by 10 to 60% of itself, and typically moves a centre by 0.1 eV, or by 0.3 for an early metal's d and 0.7 for a metal's p."}, "notes": ["Our DFT code projects the states on free atoms' orbitals, made orthogonal by Löwdin's method, and our own script averages over energy, so counts and shares are approximate.", "A shell's centre is the mean energy of the middle 80% of its filled states, over all its element's atoms, and its marks are the means around their 10% and 90% points. Its count includes its share of the bonds, so a formally empty shell has one too.", "Energies are from the Fermi level, and states are counted down to −12 eV, or −17 for Ti 3d, Bi 6s and Bi 6p. A shell may have gaps between its marks, so its centre is a mean and needn't be a level. Weight in a distant band can pull a mark far out, and the centre too.", "Densities of states are of both spins, and are converged to about 5%, except beside narrow peaks and in dips. Those at the Fermi level are averaged over about 0.1 eV, so beside a steep edge they take in its tail.", "The rest of the states lies in shells that aren't named, such as most elements' outer s, or in no orbital, as between the atoms. Most metals' empty p shells aren't projected on, so their neighbours' counts and shares take in part of that weight.", "These states are calculated without spin–orbit coupling, which would split Bi 6p.", "The remaining notes are on the crystal's structure and ground state.", "r²SCAN+rVV10 can give a metal moments that are too large, or that the real one lacks, and can choose the wrong order."], "caution": "The crystal's structure or ground state is in some doubt; see the notes after the results.", "values": {"filled_shells": {"Ti 3d": {"electrons_per_atom": 2.9, "centre_eV": -1.45, "lower_mark_eV": -4.0, "upper_mark_eV": -0.3}, "Pd 4d": {"electrons_per_atom": 9.2, "centre_eV": -3.88, "lower_mark_eV": -4.6, "upper_mark_eV": -2.6}, "Bi 6s": {"electrons_per_atom": 1.8, "centre_eV": -10.62, "lower_mark_eV": -11.5, "upper_mark_eV": -5.1}, "Bi 6p": {"electrons_per_atom": 3.5, "centre_eV": -2.39, "lower_mark_eV": -4.8, "upper_mark_eV": -0.6}}, "states_at_the_fermi_level_per_eV_per_atom": 0.62, "mean_states_per_eV_per_atom_in_ranges_from_the_fermi_level": {"−1.5 to 0 eV": 1.01, "−0.3 to 0 eV": 0.79, "0 to 0.3 eV": 0.56, "0 to 1.5 eV": 0.85}, "shares_at_the_fermi_level_percent": {"Ti 3d": 62, "Bi 6p": 19, "Pd 4d": 7, "Bi 6s": 1, "the rest": 12}, "states_at_the_fermi_level_per_eV_per_atom_of_its_element": {"Ti 3d": 0.76, "Pd 4d": 0.17, "Bi 6s": 0.02, "Bi 6p": 0.47}}, "structure": {"cell": {"a": 4.467, "c": 9.667}, "sites": [["Ti", "2c", 0, 0, 0.1525], ["Ti", "2d", "1/3", "2/3", 0.046], ["Pd", "2d", "1/3", "2/3", 0.7779], ["Bi", "2d", "1/3", "2/3", 0.3532]], "relaxed_in": "r²SCAN+rVV10", "starting_structure": "a calculated one from the Alexandria database"}, "ground_state": {"method": "r²SCAN+rVV10", "program": "our DFT code", "energy_above_hull_meV_per_atom": 69, "magnetic_order": "antiferromagnetic", "kind_of_order_is_decided_in_this_method": false}, "notes_on_the_results": {"notes": ["Within 1.5 eV of the Fermi level the density of states, per eV and atom and averaged over about 0.1 eV, is highest (1.42) at +1.35 eV. Within 1.5 eV of the Fermi level it is lowest (0.50) at +0.65 eV.", "The remaining notes are on the crystal's structure and ground state.", "The magnetic order is undecided, since the lowest states are too close to rank with confidence."]}, "run_times": {"this_property": ["Our DFT code, r²SCAN+rVV10 single point with density of states (16 atoms, 243 k-points, 1,156-point k-mesh for the density of states, spin-polarised): 65 s on 16 vCPUs (AMD EPYC)."]}}